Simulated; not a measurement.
{"formula": "Ni9AlSn2", "space_group": "P4/mmm", "property": "plasma frequency and Fermi velocity", "method": {"name": "r²SCAN", "program": "The DFT code and BoltzTraP2 26.3.1", "known_error": "In our tests on 28 metals, its plasma frequencies missed the measured ones by 13% in the median and were mostly too high, most of all in the magnets Fe and FeSn, at 1.7 and 2.6 times the measured."}, "notes": ["BoltzTraP2 interpolated the bands from 3294 irreducible k-points. The sums over the Fermi surface are at 300 K, without spin–orbit coupling. The plasma frequency is Drude's, unscreened. All electrons are taken to have one mean free path λ, which isn't calculated. Correlations that make electrons heavier are left out.", "These are the figures of the magnetic order that is given, and can change much with that order."], "caution": "The crystal's structure or ground state is in some doubt; see the notes after the results.", "values": {"plasma_frequency_eV": 1.9, "rms_fermi_velocity_1e5_m_per_s": 1.85, "resistivity_times_mean_free_path_1e-16_ohm_m2": 29.6, "lowest_plasma_frequency_eV": 1.45, "highest_plasma_frequency_eV": 2.09, "resistivity_times_mean_free_path_along_best_axis_1e-16_ohm_m2": 24.3, "resistivity_times_mean_free_path_along_worst_axis_1e-16_ohm_m2": 52.8}, "structure": {"cell": {"a": 3.648, "c": 10.846}, "sites": [["Ni", "1a", 0, 0, 0], ["Ni", "2e", 0, 0.5, 0.5], ["Ni", "2g", 0, 0, 0.3289], ["Ni", "4i", 0, 0.5, 0.1546], ["Al", "1c", 0.5, 0.5, 0], ["Sn", "2h", 0.5, 0.5, 0.3276]], "relaxed_in": "r²SCAN", "starting_structure": "a calculated one from the Alexandria database"}, "ground_state": {"method": "r²SCAN", "program": "dft", "energy_above_hull_meV_per_atom": 11, "magnetic_order": "antiferromagnetic", "kind_of_order_is_decided_in_this_method": false}, "notes_on_the_results": {"notes": ["The plasma frequency is 2.09 eV in the ab plane and 1.45 along c, with a root mean square of 1.90. On their own k-mesh, these sums have 0.49 states per eV and atom at the Fermi level.", "The resistivity times λ is 24.3 × 10⁻¹⁶ Ω m² in the ab plane and 52.8 along c, with a harmonic mean of 29.6.", "The remaining notes are on the crystal's structure and ground state.", "The magnetic order is undecided, since the lowest states are too close to rank with confidence. DFT often gives a metal weak moments that the real one lacks, so this one's may not be real."]}, "run_times": {"this_property": ["r²SCAN single point with band energies, 38 runs (24 atoms, 392 k-points, spin-polarised): from 55 s (bands at 45 k-points) to 2.9 min (bands at 160 k-points) on 16 vCPUs, summing to 63 min.", "BoltzTraP2, band interpolation and Boltzmann transport, 5 runs (24 atoms, 44 bands): from 7 s (45 irreducible k-points) to 23 s (1,197 irreducible k-points) on 4 vCPUs (Intel Xeon), summing to 64 s.", "BoltzTraP2, band interpolation and Boltzmann transport (24 atoms, 44 bands, 3,294 irreducible k-points): 79 s on 32 vCPUs (AMD EPYC).", "Together these used 18 vCPU-hours."]}}